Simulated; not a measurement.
{"formula": "Sr8La3Ru3O21", "space_group": "P1", "property": "Bader charges", "method": {"name": "r²SCAN, with Bader's analysis of the density", "program": "our DFT code", "known_error": "In our tests on over 100 crystals, our DFT code's and VASP's mean charges of an element differed by 0.01 e in the median, and by about 0.3 e at most, in perchlorates, where our DFT code's match a calculation with all the electrons."}, "notes": ["Sites are numbered by element in the order of the structure's list, and are given only where an element's atoms differ by 0.05 e or more.", "A Bader charge is not an oxidation state: in a salt it's usually smaller, and in an alloy it also counts how the atoms share the space.", "Our own script averages the atoms' charges, and gives any maximum of the density on a bond between two like atoms of a non-metal or metalloid to those atoms.", "The remaining notes are on the crystal's structure and ground state.", "r²SCAN can choose the wrong magnetic order, or give one to a crystal that really has none."], "caution": "The crystal's structure or ground state is in some doubt; see the notes after the results.", "structure": {"cell": {"a": 5.739, "b": 6.909, "c": 14.63, "alpha": 98.82, "beta": 89.89, "gamma": 114.1}, "sites": [["Sr", "1a", 0, 0, 0], ["Sr", "1a", 0.0291, 0.0361, 0.7605], ["Sr", "1a", 0.3103, 0.5537, 0.9391], ["Sr", "1a", 0.3531, 0.6836, 0.4125], ["Sr", "1a", 0.4359, 0.8164, 0.1535], ["Sr", "1a", 0.6587, 0.3189, 0.3351], ["Sr", "1a", 0.7603, 0.4546, 0.7897], ["Sr", "1a", 0.9678, 0.8881, 0.2753], ["La", "1a", 0.1077, 0.1804, 0.53], ["La", "1a", 0.3784, 0.7146, 0.6678], ["La", "1a", 0.6818, 0.3557, 0.0803], ["Ru", "1a", 0.1737, 0.3471, 0.212], ["Ru", "1a", 0.5096, 0.0114, 0.876], ["Ru", "1a", 0.8579, 0.6735, 0.5395], ["O", "1a", 0.0595, 0.5632, 0.2541], ["O", "1a", 0.1786, 0.2811, 0.3377], ["O", "1a", 0.161, 0.3535, 0.6835], ["O", "1a", 0.1552, 0.793, 0.8584], ["O", "1a", 0.1498, 0.4174, 0.0858], ["O", "1a", 0.2196, 0.8768, 0.55], ["O", "1a", 0.2711, 0.1207, 0.1578], ["O", "1a", 0.4084, 0.2448, 0.9189], ["O", "1a", 0.4198, 0.9486, 0.3198], ["O", "1a", 0.5175, 0.9618, 0.003], ["O", "1a", 0.4913, 0.4914, 0.5267], ["O", "1a", 0.5293, 0.5397, 0.2328], ["O", "1a", 0.4882, 0.0677, 0.7512], ["O", "1a", 0.6169, 0.7759, 0.8262], ["O", "1a", 0.7742, 0.9148, 0.596], ["O", "1a", 0.743, 0.6756, 0.0554], ["O", "1a", 0.9014, 0.6497, 0.6629], ["O", "1a", 0.8241, 0.1417, 0.1902], ["O", "1a", 0.8701, 0.2293, 0.8944], ["O", "1a", 0.8361, 0.7684, 0.4259], ["O", "1a", 0.9345, 0.4409, 0.4906]], "relaxed_in": "r²SCAN", "starting_structure": "a calculated one from the Materials Project"}, "values": {"mean_charges_e": {"Sr": 1.6, "La": 2.13, "Ru": 2.13, "O": -1.22}, "charges_of_unlike_sites_e": {"Ru1": 2.15, "Ru2": 2.05, "Ru3": 2.2, "O1": -1.1, "O2": -1.21, "O3": -1.37, "O4": -1.25, "O5": -1.25, "O6": -1.18, "O7": -1.19, "O8": -1.25, "O9": -1.29, "O10": -1.24, "O11": -1.2, "O12": -1.18, "O13": -1.21, "O14": -1.28, "O15": -1.19, "O16": -1.4, "O17": -1.1, "O18": -1.2, "O19": -1.28, "O20": -1.15, "O21": -1.11}, "mean_basin_volumes_Å3": {"Sr": 16.5, "La": 19.0, "Ru": 9.4, "O": 14.4}}, "ground_state": {"method": "r²SCAN", "program": "our DFT code", "energy_above_hull_meV_per_atom": 33, "magnetic_order": "antiferromagnetic"}, "notes_on_the_results": {"notes": ["The remaining notes are on the crystal's structure and ground state.", "The crystal's relaxation moved far from the starting structure.", "Without a U, the gap in r²SCAN of a compound with moments on an open d shell can be several times too narrow.", "The ground state leaves out spin–orbit coupling, which is strong on Ru, and can change or remove the moments, and with them the order and any gap."]}, "run_times": {"this_property": ["Our DFT code, r²SCAN single point with Bader charges (70 atoms, 120 k-points, spin-polarised): 29 min on 32 vCPUs (AMD EPYC)."]}}